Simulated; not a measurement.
{"formula": "Ag3SbSe2S2", "space_group": "C2", "property": "Mössbauer parameters", "of": {"nucleus": "121Sb"}, "method": {"name": "r²SCAN+rVV10", "program": "dft", "known_error": "In our tests its isomer shifts missed 16 measured ones by 0.5 mm/s on average, and its quadrupole couplings missed 83 measured ones of various elements, three of them Sb's, by 10% in the median."}, "notes": ["The parameters are for atoms at rest. Velocities are for the γ ray of 37.13 keV. The coupling is eQVzz, for the ground level's tabulated quadrupole moment Q of −543 mb (Stone, IAEA, INDC(NDS)-0833, 2021).", "The isomer shift is against InSb, from the density at the nucleus by a straight line that is fitted to the measured shifts of 16 sites. In our tests that line put InSb itself at +0.47 mm/s, and not at zero. How well it ranks similar crystals hasn't been tested.", "Spin–orbit coupling is left out, which can move the gradients at and beside Sb. In our tests it moved some heavy elements' by next to nothing, and Bi's in Bi₂Se₃ by over half.", "The remaining notes are on the crystal's structure and ground state.", "r²SCAN+rVV10 puts Cu's and Ag's filled d levels too high, so such a compound's gap is typically 0.6 to 1.1 eV too narrow, and can close."], "caution": "The crystal's structure or ground state is in some doubt; see the notes after the results.", "structure": {"cell": {"a": 12.639, "b": 5.698, "c": 6.149, "beta": 118.61}, "sites": [["Ag", "2a", 0, 0, 0], ["Ag", "4c", 0.2191, 0.3434, 0.2694], ["Sb", "2b", 0, 0.4438, 0.5], ["Se", "4c", 0.1435, 0.169, 0.8354], ["S", "4c", 0.1099, 0.6717, 0.3511]], "relaxed_in": "r²SCAN+rVV10", "starting_structure": "a calculated one from the Open Quantum Materials Database"}, "values": {"sites": {"Sb": {"isomer_shift_mm_per_s": 0.54, "quadrupole_coupling_mm_per_s": 1.12, "Vzz_1e21_V_per_m2": -2.55, "asymmetry": 0.41, "Vzz_axis": "at 76° to its shortest bond (to S)"}}}, "ground_state": {"method": "r²SCAN+rVV10", "program": "dft", "energy_above_hull_meV_per_atom": 42, "magnetic_order": "none"}, "notes_on_the_results": {"notes": ["By Löwdin's projections, Sb's valence shell holds 1.47 s and 2.53 p electrons, of which the p orbital along the axis of Vzz holds 0.88 electrons, and the two across it 0.83 each on average. These counts move charge from anions to cations, so they compare only between sites with like neighbours, and to about 0.03 electron. In our tests an imbalance of under 0.2 electron followed the gradient poorly. In a few test crystals an s electron was worth about −19 mm/s of shift, and a p electron +1.", "The remaining notes are on the crystal's structure and ground state.", "The crystal's relaxation moved far from the starting structure."]}, "run_times": {"this_property": ["r²SCAN+rVV10 single point with electric field gradients (8 atoms, 200 k-points): 29 s on 4 vCPUs (AMD EPYC).", "r²SCAN+rVV10 single point (8 atoms, 200 k-points): 39 s on 4 vCPUs (AMD EPYC).", "Together these used 4.5 vCPU-minutes."]}}